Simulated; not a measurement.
{"step": "cyclo[C(CH2CH3)(SiH3)CHCHCHCH]* → cyclo[C(CH2CH3)(SiH2)CHCHCHCH]* + H*", "face": "NiSi₂(111)", "about": "Part of a network of reactions for the thermal atomic layer deposition of NiSi2 on itself. The slab was cut from the crystal at rev-vdW-DF2's lattice (a = 5.437 Å), and is 10.9 Å thick, with its lowest 50% of atoms held and Si outermost. In rev-vdW-DF2 it had the lowest surface energy of 18 endings of 9 low-index faces that aren't polar, each in its smallest cell, at chemical potentials midway between those of the film's equilibria with its two neighbouring solids. In rev-vdW-DF2's tests of this slab with Cl, CO and an adatom, a finer k-mesh than the energies' moved an energy of adsorption by up to 0.02 eV (2.5%), a wider cell (where the site was the same) by 0.009 eV (1.1%), and more held layers by 0.01 eV (1.2%), where the percentages are of those energies' mean size.", "method": "Plane-wave PAW DFT in our DFT code. rev-vdW-DF2 made the structures and vibrations, from starts that learned potentials proposed, and r²SCAN+rVV10, optB88-vdW and RPBE are single points on those structures. optB88-vdW is close kin to rev-vdW-DF2, so their agreement shows little, and RPBE has no dispersion, so it binds large fragments too weakly. A star marks what is adsorbed. Each fragment is alone in its cell on a clean face, where a film that grows is crowded and rough. Energies are electronic, with no zero-point energy unless they say so. The slab is Ni36Si72, with its lowest 54 atoms held, in a cell of 1.15 nm² by 30 Å, with a dipole correction. Its k-mesh is 2×2 shifted for structures and 3×3 shifted for energies, which are extrapolated from a Gaussian smearing of 0.2 eV. Each energy had a search for lower electronic states. rev-vdW-DF2's also tested for a magnet, and the other methods have spin only where it found one. Wavenumbers are with the slab held still, so by the reduced mass the stretch of a bond to one of its atoms is too low, by up to about half where that atom is much the lighter. Reactants and products are each at their lowest found, and apart, from runs that aren't among those timed here. For a metal complex that any cycle doses, a whole silane, H2, O2, O3 and N2O, that is only among the forms in which it lands from the gas. Free molecules and solids were relaxed in rev-vdW-DF2 too, in cells and meshes of their own, and each method has one cutoff for them and the slab. Atoms count as bonded within 1.22 times the sum of their covalent radii plus 0.1 Å, and hollows of different stacking aren't told apart.", "search": "The learned potential PET-MAD began 18 scans and 40 guesses with the bonds half made, and refined the lowest, which it also tried at 24 other places. Another learned potential climbed from 32 copies of the lowest tops. DFT tried 4 of the lowest paths, and a lower one may exist. Moves between sites and conformers are taken to be faster than the step. One calculator jumped between all these structures, which is the likely cause of any warning on its trajectory's energy.", "known_errors": ["Against 15 barriers of small molecules on Ru, Rh, Ir and NiAl, derived from measurements (three are those of functionals that match molecular beams, one of them RPBE), the mean absolute error was 0.41 eV (46% of the mean size) in rev-vdW-DF2, 0.50 (55%) in r²SCAN+rVV10, 0.35 (39%) in optB88-vdW and 0.16 (18%) in RPBE. On average rev-vdW-DF2 put the 7 from the gas 0.56 eV (77%) too low, the 5 splittings on the surface 0.29 eV (31%) too low and the 3 recombinations 0.28 eV (22%) too high. In rev-vdW-DF2, 29 differences between them of over 0.2 eV (0.87 on average) were 58% off, and 86% had the right sign. So rev-vdW-DF2 missed our pass mark (0.2 eV and 25%, with differences under 50% off and 85% right in sign). RPBE met it. Trends between faces are barely tested. No measured case had a halogen, a precursor or a large ligand, or was on Mo or a silicide.", "A random 162 steps were searched again on PET-MAD alone, about three times as hard and from another seed. In rev-vdW-DF2 its top was over 0.1 eV lower (about 14% of a typical barrier) in 24, and that much higher in 11. Only 10 of the lower ones were converged saddles that lead to the products, and those were at most 0.5 eV lower.", "As a test of the program alone, VASP made r²SCAN+rVV10 single points on the same structures for 1099 steps of smaller fragments without spin. Its barriers differed from our DFT code's by a mean 0.004 eV (0.6% of their mean size), and by at most 0.03."], "outcome": "The top is a saddle that was converged on DFT's forces, with a negative curvature along its mode. DFT relaxations from its two sides gave the structures before and after it. Those could stop at 0.05 eV/Å, so either may be a shelf and no true minimum.", "top_above_the_reactants_eV": {"rev-vdW-DF2": 1.08, "r²SCAN+rVV10": 1.12, "optB88-vdW": 1.14, "RPBE": 0.71, "range": "0.43 eV, 42% of their mean size (0.06 eV without RPBE)"}, "top_above_the_free_molecule_eV": {"rev-vdW-DF2": 0.21, "r²SCAN+rVV10": 0.14, "optB88-vdW": 0.17, "RPBE": 1.14, "range": "1.00 eV, 241% of their mean size (0.07 eV without RPBE)", "signs": "agree"}, "reaction_energy_eV": {"rev-vdW-DF2": -0.75, "r²SCAN+rVV10": -0.99, "optB88-vdW": -0.69, "RPBE": -0.63, "range": "0.36 eV, 47% of their mean size (0.30 eV without RPBE)", "signs": "agree"}, "rates": {"about": "By transition-state theory, at kT/h over the highest in free energy of the top and the two sides, with no tunnelling, diffusion or count of equivalent paths. Where two fragments meet, a constant is per site, and is to be multiplied by both coverages. The adsorbate's atoms vibrate harmonically on a rigid slab, with imaginary modes and those under 50 cm⁻¹ raised to that, which understates the entropy of what is loosely bound.", "°C": [200, 300, 400], "forward": {"rev-vdW-DF2_zero_point_change_to_the_top_eV": -0.07, "rev-vdW-DF2_prefactor_over_the_top_at_300_°C_per_s": "9.0e+13", "log10_rate_constant_per_s": {"rev-vdW-DF2": [3.1, 5.1, 6.5], "r²SCAN+rVV10": [2.7, 4.8, 6.2], "optB88-vdW": [2.4, 4.5, 6.0], "RPBE": [7.0, 8.3, 9.2], "range": [4.6, 3.8, 3.2], "range_without_RPBE": [0.7, 0.6, 0.5]}}, "backward": {"rev-vdW-DF2_zero_point_change_to_the_top_eV": -0.07, "rev-vdW-DF2_prefactor_over_the_top_at_300_°C_per_s": "8.3e+14", "log10_rate_constant_per_s": {"rev-vdW-DF2": [-3.9, -0.5, 1.9], "r²SCAN+rVV10": [-6.9, -3.0, -0.3], "optB88-vdW": [-4.0, -0.6, 1.8], "RPBE": [1.2, 3.7, 5.5], "range": [8.1, 6.7, 5.8], "range_without_RPBE": [3.0, 2.5, 2.2]}}, "from_the_gas": {"about": "Of an ideal gas that is trapped at every collision, and then either leaves or takes this step, on 15 sites a nm².", "collisions_per_site_and_s_at_10_Pa": [7200.0, 6600.0, 6100.0], "log10_chance_per_collision": {"rev-vdW-DF2": [-6.8, -6.3, -5.9], "r²SCAN+rVV10": [-6.0, -5.7, -5.4], "optB88-vdW": [-6.4, -6.0, -5.6], "RPBE": [-16.7, -14.5, -12.9], "range": [10.7, 8.8, 7.5], "range_without_RPBE": [0.8, 0.6, 0.5]}}}, "in_rev-vdW-DF2": {"apart": {"cyclo[C(CH2CH3)(SiH3)CHCHCHCH]*": "C to 1 Si (×2)", "cyclo[C(CH2CH3)(SiH2)CHCHCHCH]*": "Si to 1 Si; C to 1 Si (×2)", "H*": "H to 1 Si"}, "along_the_path": {"before": {"eV_against_the_top_on_the_structures_mesh": -0.64, "parting_Si9–H10_Å": 1.5, "bonded": "no bond to the slab"}, "top": {"eV_against_the_top_on_the_structures_mesh": 0.0, "parting_Si9–H10_Å": 1.8, "bonded": "Si to 1 Si; H to 1 Si"}, "after": {"eV_against_the_top_on_the_structures_mesh": -0.69, "parting_Si9–H10_Å": 2.76, "bonded": "Si to 1 Si; H to 1 Ni and 1 Si"}}, "at_the_top": {"bonds_to_the_slab_Å": {"Si9–Si(s)": [2.59], "H10–Si(s)": [1.65]}, "own_bonds_Å": {"C1–C5": 1.53, "C5–C8": 1.53, "C8–Si9": 1.94, "Si9–H10": 1.8, "Si9–H11": 1.5, "Si9–H12": 1.49, "C8–C13": 1.49, "C13–C15": 1.37, "C15–C17": 1.44, "C8–C19": 1.49, "C17–C19": 1.37}, "bader_charge_e": -0.2, "bader_charges_e": {"C1": 0.02, "C5": 0.06, "C8": -0.59, "Si9": 2.3, "C13": -0.1, "C15": -0.03, "C17": -0.03, "C19": -0.08}, "work_function_eV": {"clean": 4.74, "with_it": 4.14}, "largest_move_of_a_slab_atom_Å": 0.08, "wavenumbers_cm-1": "698i 24 38 44 70 82 96 118 188 215 225 245 284 384 421 427 559 583 621 688 695 710 730 743 799 814 835 855 898 913 954 1016 1024 1056 1071 1079 1155 1188 1257 1277 1315 1368 1383 1421 1433 1444 1450 1454 1525 2099 2192 2911 2942 2943 3001 3009 3105 3112 3127 3135", "structure_Å": "C1 0.00 0.00 3.63; H2 0.21 0.41 4.63; H3 -1.09 0.02 3.48; H4 0.44 0.68 2.88; C5 0.53 -1.43 3.49; H6 0.27 -1.82 2.49; H7 0.02 -2.08 4.21; C8 2.04 -1.60 3.71; Si9 3.13 -0.57 2.48; H10 2.71 -1.67 1.11; H11 2.88 0.90 2.59; H12 4.57 -0.94 2.60; C13 2.71 -1.06 4.92; H14 2.50 -0.09 5.36; C15 3.63 -1.99 5.36; H16 4.31 -1.85 6.20; C17 3.57 -3.15 4.52; H18 4.19 -4.04 4.63; C19 2.62 -2.96 3.55; H20 2.32 -3.65 2.77; Si(s) 2.65 -0.52 -0.06"}}, "notes": ["cyclo[C(CH2CH3)(SiH3)CHCHCHCH]* is taken as it lands from the gas, with no full bond from its Si to the slab. A form with one may be much lower, and may be the one in which it lands on another face.", "In RPBE the reactant lies above the free molecule at this structure, so that method's rates here mean little."], "run_times": ["a search for a fragment's poses with the learned potential PET-MAD (128 atoms): 1,430 s on 16 vCPUs (AMD EPYC).", "a search for a step's saddles with the learned potential PET-MAD (128 atoms): 2,314 s on 16 vCPUs (AMD EPYC).", "rev-vdW-DF2 search for a saddle and its ends in our DFT code, with the learned potential PET-MAD choosing the steps, 2 runs (128 atoms): 684 to 1,411 s each on 16 vCPUs (AMD EPYC).", "rev-vdW-DF2 relaxation of a slab in our DFT code (108 atoms): 33 s on 16 vCPUs (AMD EPYC).", "rev-vdW-DF2 single point on a slab in our DFT code, with a search for lower electronic states, 3 runs (108 to 128 atoms): 26 to 335 s each on 16 vCPUs (AMD EPYC).", "r²SCAN+rVV10 single point on a slab in our DFT code, with a search for lower electronic states, 2 runs (108 to 128 atoms): 154 to 179 s each on 16 vCPUs (AMD EPYC).", "optB88-vdW single point on a slab in our DFT code, with a search for lower electronic states, 2 runs (108 to 128 atoms): 47 to 59 s each on 16 vCPUs (AMD EPYC).", "RPBE single point on a slab in our DFT code, with a search for lower electronic states, 2 runs (108 to 128 atoms): 34 to 48 s each on 16 vCPUs (AMD EPYC).", "searches for saddles and their ends with a learned potential, and not DFT (128 atoms): 32 s on one shared H100.", "rev-vdW-DF2 force constants of an adsorbate by finite differences in our DFT code, 4 runs (128 atoms): 465 to 1,403 s each on 16 vCPUs (AMD EPYC, Intel Xeon)."]}